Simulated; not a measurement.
{"formula": "RbYS2", "space_group": "R-3m", "property": "band gap under pressure", "method": {"name": "r²SCAN+rVV10, from cells of slightly less and more volume with the shape and atoms relaxed, at 0 K", "program": "dft", "known_error": "In our tests of r²SCAN on nine mostly stiff crystals without moments, the gap's dE/d ln V was on average 1.0 eV from the measured one and its dE/dP 7 meV per GPa, though a soft crystal's error per GPa can be many times that."}, "notes": ["The remaining notes are on the crystal's structure and ground state.", "The gap in r²SCAN+rVV10 is typically 20 to 30% too narrow, by our tests."], "structure": {"cell": {"a": 4.046, "c": 22.828}, "sites": [["Rb", "3a", 0, 0, 0], ["Y", "3b", 0, 0, 0.5], ["S", "6c", 0, 0, 0.2313]], "relaxed_in": "r²SCAN+rVV10", "starting_structure": "a measured one from the Crystallography Open Database"}, "values": {"gap_slope_with_pressure_meV_per_GPa": -41.6, "gap_slope_with_log_volume_eV": 2.02, "least_direct_gap_slope_with_log_volume_eV": 1.48, "hydrostatic_bulk_modulus_GPa": 48.6}, "ground_state": {"method": "r²SCAN+rVV10", "program": "dft", "energy_above_hull_meV_per_atom": 0, "band_gap_eV": 2.65, "magnetic_order": "none"}, "notes_on_the_results": {"notes": ["With 2% less and more volume (steps of 0.02 in ln V), and the shape and atoms relaxed, the pressure changes by +1.02 and −0.93 GPa, which is a bulk modulus of 48.6 GPa. Each 1% of volume changes a by 0.32% and c by 0.35%.", "The r²SCAN+rVV10 gap changes by −41 meV when squeezed and by +39 meV when stretched, so dE/d ln V is 2.02 eV and dE/dP is −41.6 meV per GPa.", "The least direct gap changes by −31 meV when squeezed and by +28 meV when stretched, so its dE/d ln V is 1.48 eV and its dE/dP is −30.3 meV per GPa."]}, "run_times": {"this_property": ["r²SCAN+rVV10 relaxation in a fixed cell, 5 runs (4 atoms, 392 k-points): from 6 s (1 step) to 11 s (3 steps) on 4 vCPUs (AMD EPYC), summing to 40 s.", "r²SCAN+rVV10 single point with band energies, 3 runs (4 atoms, 100 k-points, bands at 39 k-points): 6 to 8 s each on 4 vCPUs (AMD EPYC), summing to 21 s.", "Together these used 4.1 vCPU-minutes."]}}